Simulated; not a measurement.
{"formula": "Ca2La6CoRu", "space_group": "Fm-3m", "property": "magnetic ground state among collinear orders", "method": {"name": "r²SCAN", "program": "dft", "known_error": "On metals of V to Ni other than oxides and halides in our tests, it told rightly whether a magnet has a net moment or is an antiferromagnet in 82 of 96, made strong magnets' net moments 14% too large on average, and gave moments to 13 of 22 that have no magnetic order. Its competing phases and elements may have used any of our builds. Put on one zero, their energies agreed within 0.13 meV per atom in nine of ten, but about one magnetic run in fifty ended in another state."}, "notes": ["The moments are spins alone, and a site's is that within a sphere whose radius is about 0.4 of its atom's shortest bond.", "The polarisation is averaged over about 0.1 eV.", "Moments that are too large can reverse the polarisation's sign, as they do in iron.", "r²SCAN puts the magnetic metals Cr, Fe and Co too low in energy beside many of their compounds, so one that has been made can seem unstable, most of all where that element is among its competing phases.", "In our tests r²SCAN made most magnetic metals' net moments too large, a few by over half. A weak moment can be several times too large, and even a large one may not be real."], "caution": "Some of these results are doubtful; see the notes after them.", "values": {"magnetic_order": "ferromagnetic", "kind_of_order_is_decided_in_this_method": true, "net_moment_μB_per_formula_unit": 0.4, "magnetisation_T": 0.013, "site_moments_μB": {"Co": -0.3, "Ru": 0.06}, "spin_polarisation_at_fermi_level_percent": 5, "list_of_orders": [{"order": "parallel spins", "energy_meV_per_magnetic_atom": 0}, {"order": "no moments", "energy_meV_per_magnetic_atom": 5.3}]}, "structure": {"cell": {"a": 11.217}, "sites": [["Ca", "8c", 0.25, 0.25, 0.25], ["La", "24e", 0.2476, 0, 0], ["Co", "4a", 0, 0, 0], ["Ru", "4b", 0.5, 0.5, 0.5]], "relaxed_in": "r²SCAN", "starting_structure": "a calculated one from the Alexandria database"}, "ground_state": {"method": "r²SCAN", "program": "dft", "energy_above_hull_meV_per_atom": 66}, "notes_on_the_results": {"notes": ["By their coarse meshes of k-points, the list's energies can be several meV off.", "The opposed moments on Co are too small to count in the order's name, and over 0.5 μB they would make it ferrimagnetic. DFT often gives a metal weak moments that the real one lacks, so this one's may not be real.", "This is the lowest state found from four collinear starts. The list's distances and energies, per Co, are from rougher runs with fewer k-points, on the structure relaxed from parallel spins. With the two compared states relaxed and with the full k-points, the best other state lies 4.4 meV per Co higher."]}}